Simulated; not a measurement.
{"formula": "SrCu2In4", "space_group": "Pnma", "property": "electric field gradients and quadrupole couplings", "method": {"name": "r²SCAN", "program": "dft", "known_error": "In our tests on 74 crystals, 83 quadrupole couplings of various elements lay typically 10% from the measured ones, and within 25% four times in five, though small ones can be far off."}, "notes": ["The gradients are for atoms at rest. Vzz is the tensor's principal value of largest size. A coupling is the size of eQVzz/h, for the isotope's tabulated quadrupole moment Q (Stone, IAEA, INDC(NDS)-0833, 2021). A site's number counts its element's sites in the structure's order.", "Spin–orbit coupling is left out, which can move the gradients at and beside In. In our tests it moved some heavy elements' by next to nothing, and Bi's in Bi₂Se₃ by over half."], "caution": "Some of these results are doubtful; see the notes after them.", "values": {"sites": {"Sr": {"Vzz_1e21_V_per_m2": 2.66, "asymmetry": 0.88, "isotope": "87Sr", "quadrupole_coupling_size_MHz": 19.6, "highest_NQR_line_MHz": 3.06}, "Cu1": {"Vzz_1e21_V_per_m2": 0.69, "asymmetry": 0.38, "Vzz_axis": "at 79° to its shortest bond (to In)", "isotope": "63Cu", "quadrupole_coupling_size_MHz": 3.68, "highest_NQR_line_MHz": 1.88}, "Cu2": {"Vzz_1e21_V_per_m2": -2.11, "asymmetry": 0.82, "Vzz_axis": "along a (towards a neighbouring In)", "isotope": "63Cu", "quadrupole_coupling_size_MHz": 11.2, "highest_NQR_line_MHz": 6.19}, "In1": {"Vzz_1e21_V_per_m2": 7.7, "asymmetry": 0.87, "isotope": "115In", "quadrupole_coupling_size_MHz": 144, "highest_NQR_line_MHz": 22.4}, "In2": {"Vzz_1e21_V_per_m2": -8.02, "asymmetry": 0.35, "isotope": "115In", "quadrupole_coupling_size_MHz": 150, "highest_NQR_line_MHz": 24.7}, "In3": {"Vzz_1e21_V_per_m2": -7.81, "asymmetry": 0.36, "isotope": "115In", "quadrupole_coupling_size_MHz": 146, "highest_NQR_line_MHz": 24.1}, "In4": {"Vzz_1e21_V_per_m2": 11.4, "asymmetry": 0.32, "isotope": "115In", "quadrupole_coupling_size_MHz": 214, "highest_NQR_line_MHz": 35.3}}}, "structure": {"cell": {"a": 18.382, "b": 4.571, "c": 7.337}, "sites": [["Sr", "4c", 0.1365, 0.25, 0.0219], ["Cu", "4c", 0.2219, 0.25, 0.5357], ["Cu", "4c", 0.4606, 0.25, 0.7604], ["In", "4c", 0.075, 0.25, 0.5027], ["In", "4c", 0.3038, 0.25, 0.2308], ["In", "4c", 0.3147, 0.25, 0.8314], ["In", "4c", 0.4668, 0.25, 0.3217]], "relaxed_in": "r²SCAN", "starting_structure": "a calculated one from the Alexandria database"}, "ground_state": {"method": "r²SCAN", "program": "dft", "energy_above_hull_meV_per_atom": 58, "magnetic_order": "none"}, "notes_on_the_results": {"notes": ["At Cu1, a coarser mesh of k-points changes the gradient by 12%.", "At Cu2, a coarser mesh of k-points changes the gradient by 11%.", "By Löwdin's projections, Cu1's d orbitals hold 9.74 electrons, and dxy + dx²−y² − (dxz + dyz)/2 − dz² is 0.00, with z along the axis of Vzz; Cu2's d orbitals hold 9.75 electrons, and dxy + dx²−y² − (dxz + dyz)/2 − dz² is +0.01, with z along the axis of Vzz. These counts move charge from anions to cations, so they compare only between sites with like neighbours, and to about 0.03 electron. A positive imbalance makes Vzz more positive, but uneven p orbitals, which aren't counted, often outweigh it.", "At Sr, In1, In2, In3 and In4, a coarser mesh of k-points may change the gradient by up to a quarter, or by 0.04 × 10²¹ V/m² where it is small.", "Where the asymmetry is near 1, Vzz's sign and axis say little."]}, "run_times": {"this_property": ["r²SCAN single point with electric field gradients, 2 runs (28 atoms): 21 s (160 k-points) and 27 s (100 k-points) on 16 vCPUs.", "r²SCAN single point (28 atoms, 140 k-points): 31 s on 16 vCPUs (AMD EPYC).", "Together these used 21 vCPU-minutes."]}}